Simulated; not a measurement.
{"formula": "Rb2PbCl2F4", "space_group": "I4/mmm", "property": "electric field gradients and quadrupole couplings", "method": {"name": "r²SCAN+rVV10", "program": "dft", "known_error": "In our tests on 74 crystals, 83 quadrupole couplings of various elements lay typically 10% from the measured ones, and within 25% four times in five, though small ones can be far off."}, "notes": ["The gradients are for atoms at rest. Vzz is the tensor's principal value of largest size. A coupling is the size of eQVzz/h, for the isotope's tabulated quadrupole moment Q (Stone, IAEA, INDC(NDS)-0833, 2021).", "Spin–orbit coupling is left out, which can move the gradients at and beside Pb. In our tests it moved some heavy elements' by next to nothing, and Bi's in Bi₂Se₃ by over half.", "We haven't compared a gradient at Pb with measurement, so the known error doesn't cover it.", "The remaining notes are on the crystal's structure and ground state.", "The gap of a halide in r²SCAN+rVV10 is typically 25 to 35% too narrow, by our tests."], "structure": {"cell": {"a": 7.202, "c": 9.139}, "sites": [["Rb", "4d", 0, 0.5, 0.25], ["Pb", "2a", 0, 0, 0], ["Cl", "4e", 0, 0, 0.2741], ["F", "8i", 0.2892, 0, 0]], "relaxed_in": "r²SCAN+rVV10", "starting_structure": "a calculated one, made by putting other elements into a structure from the Materials Project or the Crystallography Open Database and relaxing it with the learned potential PET-OMat"}, "values": {"sites": {"Rb": {"Vzz_1e21_V_per_m2": -7.53, "asymmetry": 0.0, "isotope": "87Rb", "quadrupole_coupling_size_MHz": 24.3, "highest_NQR_line_MHz": 12.1}, "Pb": {"Vzz_1e21_V_per_m2": 3.11, "asymmetry": 0.0}, "Cl": {"Vzz_1e21_V_per_m2": 17.5, "asymmetry": 0.0, "Vzz_axis": "along c (towards a neighbouring Pb)", "isotope": "35Cl", "quadrupole_coupling_size_MHz": 34.5, "highest_NQR_line_MHz": 17.3}, "F": {"Vzz_1e21_V_per_m2": 12.7, "asymmetry": 0.03}}}, "ground_state": {"method": "r²SCAN+rVV10", "program": "dft", "energy_above_hull_meV_per_atom": 34, "magnetic_order": "none"}, "notes_on_the_results": {"notes": ["By Löwdin's projections, Cl's p orbital along the axis of Vzz holds 1.62 electrons, and the two across it 1.94 each on average. These counts move charge from anions to cations, so they compare only between sites with like neighbours, and to about 0.03 electron. In our tests such counts followed large changes of a gradient, but not always those of about 10%."]}, "run_times": {"this_property": ["r²SCAN+rVV10 single point with electric field gradients (9 atoms, 192 k-points): 11 s on 4 vCPUs (Intel Xeon).", "r²SCAN+rVV10 single point (9 atoms, 192 k-points): 13 s on 4 vCPUs (AMD EPYC).", "Together these used 96 vCPU-seconds."]}}